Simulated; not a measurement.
{"series": "Core levels after adsorption of the fluorocarbons on amorphous Al₂O₃ with 7.2 OH per nm²", "what_changes": "the carbon frame", "about": "These values are gathered from the members' own records, and the series may have further members that aren't given here. A pair of members is compared in the methods that have both. The methods disagree on it if two put it in opposite orders, each by more than any stated margin, and it's otherwise too close to tell if one is within that margin. Signs are counted likewise. A percentage is null where the mean size is within the margin. Agreement between methods doesn't show that they're right.", "quantities": [{"quantity": "F 1s binding energy from the clean face's vacuum level, in eV", "methods_and_checks": ["Plane-wave PAW DFT in VASP 6.6.1, as the difference of total energies with and without a core hole, corrected on a surface for the hole's periodic images. Each functional takes the same structure, which r²SCAN+rVV10 in our DFT code relaxed, mostly from a learned potential's proposal. Each element's binding energies are tied to one measured line, so the functionals' agreement on their size shows little, and it's their changes between members that test them. The runs have a frozen core, and on our test molecules r²SCAN's 2p shifts of Al, Si, P and S were on average 6 to 7% larger than all-electron PySCF's, by up to 0.6 eV, and some metals' were off by as large a share or more. A small shift whose initial- and final-state parts nearly cancel can be off by a larger one. A member with unlike atoms of an element gives the sort that its note names. Unless the quantity names an element, that atom can be of another element from one member to the next, as the one that binds comes first. Outside metals each face has its own zero, its vacuum level, so a change of binding energy between faces includes that of their potentials, and spectra wouldn't show it as it stands. Members can differ in their site and coverage, and their own records have the known errors."], "members": [{"member": "C4F6", "note": "1s of F in C4F6 (which has no bond to the surface), bonded to C; the mean of 2 at 692.46 and 4 at 693.50 in r²SCAN; its sort is unchecked against measurements", "r²SCAN": 693.15, "HSE06": 693.18, "PBEsol": 693.02}, {"member": "C4F8", "note": "1s of F in C4F8 (which has no bond to the surface), bonded to C; its sort is unchecked against measurements", "r²SCAN": 693.4, "HSE06": 693.42, "PBEsol": 693.25}], "agreement": {"margin": 0.1, "all methods": {"on_each_member's_sign": {"agree": 2, "disagree": 0}, "on_each_pair's_order": {"agree": 1, "disagree": 0}}, "HSE06 against r²SCAN": {"on_each_member's_sign": {"agree": 2, "disagree": 0}, "on_each_pair's_order": {"agree": 1, "disagree": 0}, "mean_difference": 0.025, "mean_absolute_difference_as_percent_of_the_mean_size": 0.0, "mean_absolute_difference_in_changes_between_members_as_percent_of_their_mean_size": 4.0}, "PBEsol against r²SCAN": {"on_each_member's_sign": {"agree": 2, "disagree": 0}, "on_each_pair's_order": {"agree": 1, "disagree": 0}, "mean_difference": -0.14, "mean_absolute_difference_as_percent_of_the_mean_size": 0.0, "mean_absolute_difference_in_changes_between_members_as_percent_of_their_mean_size": 8.0}}}, {"quantity": "shift of the named atom's line from the free molecule's, in eV", "methods_and_checks": ["Plane-wave PAW DFT in VASP 6.6.1, as the difference of total energies with and without a core hole, corrected on a surface for the hole's periodic images. Each functional takes the same structure, which r²SCAN+rVV10 in our DFT code relaxed, mostly from a learned potential's proposal. Each element's binding energies are tied to one measured line, so the functionals' agreement on their size shows little, and it's their changes between members that test them. The runs have a frozen core, and on our test molecules r²SCAN's 2p shifts of Al, Si, P and S were on average 6 to 7% larger than all-electron PySCF's, by up to 0.6 eV, and some metals' were off by as large a share or more. A small shift whose initial- and final-state parts nearly cancel can be off by a larger one. A member with unlike atoms of an element gives the sort that its note names. Unless the quantity names an element, that atom can be of another element from one member to the next, as the one that binds comes first. Outside metals each face has its own zero, its vacuum level, so a change of binding energy between faces includes that of their potentials, and spectra wouldn't show it as it stands. Members can differ in their site and coverage, and their own records have the known errors."], "members": [{"member": "C4F6", "note": "1s of F in C4F6 (which has no bond to the surface), bonded to C; the mean of 2 at -1.26 and 4 at -1.28 in r²SCAN; counted from free C4F6's F bonded to C (the mean of 2 such atoms, at 693.71 eV in r²SCAN) and free C4F6's F bonded to C (the mean of 4 such atoms, at 694.78 eV in r²SCAN); its sort is unchecked against measurements", "r²SCAN": -1.27, "HSE06": -1.3, "PBEsol": -1.38}, {"member": "C4F8", "note": "1s of F in C4F8 (which has no bond to the surface), bonded to C; counted from free C4F8's F bonded to C; its sort is unchecked against measurements", "r²SCAN": -1.33, "HSE06": -1.34, "PBEsol": -1.44}], "agreement": {"margin": 0.1, "all methods": {"on_each_member's_sign": {"agree": 2, "disagree": 0}, "on_each_pair's_order": {"agree": 0, "disagree": 0, "too_close_to_tell": 1}}, "HSE06 against r²SCAN": {"on_each_member's_sign": {"agree": 2, "disagree": 0}, "on_each_pair's_order": {"agree": 0, "disagree": 0, "too_close_to_tell": 1}, "mean_difference": -0.02, "mean_absolute_difference_as_percent_of_the_mean_size": 1.5, "mean_absolute_difference_in_changes_between_members_as_percent_of_their_mean_size": null}, "PBEsol against r²SCAN": {"on_each_member's_sign": {"agree": 2, "disagree": 0}, "on_each_pair's_order": {"agree": 0, "disagree": 0, "too_close_to_tell": 1}, "mean_difference": -0.11, "mean_absolute_difference_as_percent_of_the_mean_size": 8.5, "mean_absolute_difference_in_changes_between_members_as_percent_of_their_mean_size": null}}}, {"quantity": "C 1s binding energy from the clean face's vacuum level, in eV", "methods_and_checks": ["Plane-wave PAW DFT in VASP 6.6.1, as the difference of total energies with and without a core hole, corrected on a surface for the hole's periodic images. Each functional takes the same structure, which r²SCAN+rVV10 in our DFT code relaxed, mostly from a learned potential's proposal. Each element's binding energies are tied to one measured line, so the functionals' agreement on their size shows little, and it's their changes between members that test them. The runs have a frozen core, and on our test molecules r²SCAN's 2p shifts of Al, Si, P and S were on average 6 to 7% larger than all-electron PySCF's, by up to 0.6 eV, and some metals' were off by as large a share or more. A small shift whose initial- and final-state parts nearly cancel can be off by a larger one. A member with unlike atoms of an element gives the sort that its note names. Unless the quantity names an element, that atom can be of another element from one member to the next, as the one that binds comes first. Outside metals each face has its own zero, its vacuum level, so a change of binding energy between faces includes that of their potentials, and spectra wouldn't show it as it stands. Members can differ in their site and coverage, and their own records have the known errors."], "members": [{"member": "C4F6", "note": "1s of C in C4F6 (which has no bond to the surface), bonded to 2 F and C; its sort is unchecked against measurements", "r²SCAN": 295.17, "HSE06": 295.36, "PBEsol": 294.95}, {"member": "C4F8", "note": "1s of C in C4F8 (which has no bond to the surface), bonded to 2 F and 2 C; its sort is unchecked against measurements", "r²SCAN": 296.2, "HSE06": 296.46, "PBEsol": 296.02}], "agreement": {"margin": 0.1, "all methods": {"on_each_member's_sign": {"agree": 2, "disagree": 0}, "on_each_pair's_order": {"agree": 1, "disagree": 0}}, "HSE06 against r²SCAN": {"on_each_member's_sign": {"agree": 2, "disagree": 0}, "on_each_pair's_order": {"agree": 1, "disagree": 0}, "mean_difference": 0.225, "mean_absolute_difference_as_percent_of_the_mean_size": 0.1, "mean_absolute_difference_in_changes_between_members_as_percent_of_their_mean_size": 6.8}, "PBEsol against r²SCAN": {"on_each_member's_sign": {"agree": 2, "disagree": 0}, "on_each_pair's_order": {"agree": 1, "disagree": 0}, "mean_difference": -0.2, "mean_absolute_difference_as_percent_of_the_mean_size": 0.1, "mean_absolute_difference_in_changes_between_members_as_percent_of_their_mean_size": 3.9}}}]}